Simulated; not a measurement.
{"formula": "Au6SnSb2", "space_group": "Fdd2", "property": "Mössbauer parameters", "of": {"nucleus": "121Sb"}, "method": {"name": "r²SCAN", "program": "dft", "known_error": "In our tests its isomer shifts missed 16 measured ones by 0.5 mm/s on average, and its quadrupole couplings missed 83 measured ones of various elements, three of them Sb's, by 10% in the median."}, "notes": ["The parameters are for atoms at rest. Velocities are for the γ ray of 37.13 keV. The coupling is eQVzz, for the ground level's tabulated quadrupole moment Q of −543 mb (Stone, IAEA, INDC(NDS)-0833, 2021).", "The isomer shift is against InSb, from the density at the nucleus by a straight line that is fitted to the measured shifts of 16 sites. In our tests that line put InSb itself at +0.47 mm/s, and not at zero. How well it ranks similar crystals hasn't been tested.", "Spin–orbit coupling is left out, which can move the gradients at and beside Au, Sn and Sb. In our tests it moved some heavy elements' by next to nothing, and Bi's in Bi₂Se₃ by over half."], "values": {"sites": {"Sb": {"isomer_shift_mm_per_s": -1.53, "quadrupole_coupling_mm_per_s": -3.03, "Vzz_1e21_V_per_m2": 6.91, "asymmetry": 0.55, "Vzz_axis": "towards a neighbouring Au"}}}, "structure": {"cell": {"a": 12.511, "b": 17.987, "c": 7.014}, "sites": [["Au", "16b", 0.0312, 0.0933, 0], ["Au", "16b", 0.0688, 0.1616, 0.3569], ["Au", "16b", 0.1009, 0.0385, 0.6384], ["Sn", "8a", 0, 0, 0.3044], ["Sb", "16b", 0.0058, 0.3066, 0.2189]], "relaxed_in": "r²SCAN", "starting_structure": "a calculated one from the Alexandria database"}, "ground_state": {"method": "r²SCAN", "program": "dft", "energy_above_hull_meV_per_atom": 69, "magnetic_order": "none"}, "notes_on_the_results": {"notes": ["By Löwdin's projections, Sb's valence shell holds 1.82 s and 3.50 p electrons, of which the p orbital along the axis of Vzz holds 1.15 electrons, and the two across it 1.18 each on average. These counts move charge from anions to cations, so they compare only between sites with like neighbours, and to about 0.03 electron. In our tests an imbalance of under 0.2 electron followed the gradient poorly. In a few test crystals an s electron was worth about −19 mm/s of shift, and a p electron +1."]}, "run_times": {"this_property": ["r²SCAN single point with electric field gradients, 2 runs (18 atoms): 30 s (500 k-points) and 45 s (240 k-points) on 16 vCPUs.", "r²SCAN single point (18 atoms, 240 k-points): 24 s on 16 vCPUs (AMD EPYC).", "Together these used 26 vCPU-minutes."]}}